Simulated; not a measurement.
{"formula": "La2MnIr3", "space_group": "R-3m", "property": "surface energy and work function", "of": {"face": "(1 0 -1 1)", "terminations": ["Ir, with La at 0.58 Å beneath it as cut", "La, with MnIr2 at 1.70 Å beneath it as cut"]}, "method": {"name": "r²SCAN on a slab", "program": "dft", "known_error": "In our r²SCAN tests on four faces of Fe and Ni, work functions were 0.25 to 1.0 eV too low, and Fe's mean surface energy matched measurement; other magnets' are untested."}, "notes": ["The slab was started in the crystal's magnetic order, and no other was tried at the face.", "The surface stress is rough: in our test on one face of a metal, it went from 0.8 to 1.9 N/m with the mesh and the thickness.", "The moments are sizes, for each element's outermost atoms, however deep those lie. Each is within a sphere whose radius is about 0.4 of its atom's shortest bond, so a change in that bond at the face changes the value by that alone.", "The cut breaks 27.9 La–Ir (3.03 to 3.24 Å), 11.9 La–La (3.15 to 3.41 Å), 8.0 Ir–Ir (2.83 Å), 8.0 La–Mn (3.30 Å) and 4.0 Mn–Ir (2.64 Å) bonds per nm², for the two new faces together.", "The slab's two sides differ, so its energy and stress are their means, and any pair of numbers is in the order of the terminations.", "The slab is bare and stoichiometric. A learned potential (PET-OMat) chose its cut and starting positions, from which r²SCAN relaxed it, with its middle held. A reconstruction may have been missed, and no other thickness was tried.", "The values leave out spin–orbit coupling.", "The remaining notes are on the crystal's structure and ground state.", "r²SCAN can give a metal moments that are too large, or that the real one lacks, and can choose the wrong order."], "caution": "Some of these results are doubtful; see the notes after them.", "values": {"mean_surface_energy_J_per_m2": 1.52, "work_function_eV": [3.42, 2.01], "mean_tensile_surface_stress_averaged_over_directions_N_per_m": 2.6, "outer_atoms_move_out_from_slab_middle_A": [{"Ir": -0.26}, {"La": -0.02}], "moment_within_spheres_of_topmost_atoms_μB": [{"Mn": 3.63}, {"Mn": 3.85}], "their_moment_within_spheres_in_the_crystal_μB": [{"Mn": 3.61}, {"Mn": 3.61}]}, "structure": {"cell": {"a": 5.659, "c": 12.402}, "sites": [["La", "6c", 0, 0, 0.3731], ["Mn", "3a", 0, 0, 0], ["Ir", "9d", 0.5, 0, 0.5]], "relaxed_in": "r²SCAN", "starting_structure": "a guess, made by putting other elements into another crystal's structure, and relaxing or resizing it with learned potentials", "slab": {"atoms": 36, "thickness_A": 13.7, "surface_cell": {"a": 5.66, "b": 8.87, "gamma": 90.0}}}, "ground_state": {"method": "r²SCAN", "program": "dft", "energy_above_hull_meV_per_atom": 0, "magnetic_order": "antiferromagnetic"}, "notes_on_the_results": {"notes": ["Relaxing moves La atoms by up to 1.0 Å, so the values are of a face that has rearranged, and may no longer end as it was cut.", "Another cut of this face gives 1.45 J/m².", "The remaining notes are on the crystal's structure and ground state.", "In its magnetic order, a distortion strains the crystal by up to 0.3%, which is averaged out in the structure that is given."]}, "run_times": {"this_property": ["The learned potential PET-OMat, first guess at the structure, which DFT may not use (12 atoms): 10 s on 4 vCPUs (AMD EPYC).", "The learned potential PET-OMat, screening and relaxations of candidate slabs, 4 runs (at most 96 atoms): from 63 s (1 face) to 2.4 min (12 faces) on 16 vCPUs, summing to 6.0 min.", "r²SCAN relaxation in a fixed cell, 5 runs (spin-polarised, cell with vacuum): from 3.6 min (24 atoms, 49 k-points, 8 steps) to 6.4 min (36 atoms, 28 k-points, 10 steps) on 16 vCPUs, summing to 24 min.", "r²SCAN relaxation in a fixed cell (72 atoms, 20 k-points, spin-polarised, cell with vacuum, 7 steps): 9.3 min on 32 vCPUs (Intel Xeon).", "r²SCAN single point, 11 runs (spin-polarised): from 72 s (12 atoms, 960 k-points) to 10 min (72 atoms, 35 k-points, cell with vacuum) on 16 vCPUs, summing to 32 min.", "Together these used 22 vCPU-hours.", "These runs were for 6 cuts of its faces together."]}}